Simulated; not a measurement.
{"material": "amorphous Sc₀.₇B₀.₃O₀.₉₁N₀.₃₉ on GaN", "family": "amorphous insulators on GaN and silicon carbide", "design": {"channel": "GaN", "host": "Sc", "guest": "B", "share": 0.3, "nitrogen": 0.3}, "what": "one cell of amorphous Sc₀.₇B₀.₃O₀.₉₁N₀.₃₉", "formula": "Sc35B15N20O45", "method": "Quenched from the melt with the learned potential PET-MAD, which also gave the vibrations, and relaxed with its cell in r²SCAN (our DFT code). The gap with vibrations is from one snapshot, so its difference from the gap at rest is noisy. A gap is at Γ. It passes over one filled level for every 20 anions, and up to as many empty ones that are spread over fewer than ten atoms. The optical permittivity is from r²SCAN in VASP.", "check_against_measurements": {"summary": "Barriers for holes were compared with 18 photoemission values from three groups, mostly of simple oxides on GaN. A change of insulator within one group's values was 0.63 eV off, against 1.03 eV for predicting no change, but among the metal oxides alone it was hardly better than predicting no change. Barriers for electrons failed the same check (1.6 eV off, no better than no change), and oxynitrides, the interface's own dipole and the other properties are unchecked.", "properties": {"barrier for holes": {"bar": "missed, with an error in a change of 0.63 eV, where 0.5 was allowed and predicting no change gives 1.03", "least_change_taken_as_resolved": "0.65 eV"}}, "failed": {"barrier for electrons": "an error in a change of 1.63 eV, against a bar of 0.50 and 1.60 for predicting no change"}}, "known_limit": "Against 12 measured cases on GaN and SiC, ten of this method's conduction edges were within about 0.8 eV, as often high as low. MgO's was about 3 eV too low, and that of an oxide of Al and Ti 1.5 eV too high. So a change in the barrier for electrons between insulators was no better than predicting none.", "caveats": ["By our own rule, a cell is partly crystallised if its cations' strongest Bragg peak is over half a perfect crystal's. Glassy ones have 0.15 to 0.4 of it, and some lie between.", "The hybrid's gaps of these glasses can miss those of real films by about 2 eV either way. Silica's is 9.9 eV against a measured 8.9 (Afanas'ev and Stesmans, 2000), and MgO's barriers on GaN are 2.3 eV for holes and 0.1 for electrons, against a measured 1.2 and 2.8 (Supardan and colleagues, 2019)."], "quench_ps": 13.8, "partly_crystallised": false, "density_g_cm3": 3.28, "optical_permittivity_zz": 4.362, "gap_ev": {"r2scan": 3.448, "hse06": 4.386, "dielectric_dependent_pbe0": 4.965, "dielectric_dependent_pbe0_with_vibrations": 4.737}, "cations": {"B": {"anions_around": 2.867, "median_bond_angstrom": 1.408}, "Sc": {"anions_around": 5.857, "median_bond_angstrom": 2.147}}, "largest_force_left_ev_angstrom": 0.046, "structure_from_learned_potential": {"lattice_angstrom": [[11.245, 0.0, 0.0], [0.0, 11.245, 0.0], [0.0, 0.0, 11.245]], "sites_fractional": [["N", 0.6646, 0.0383, 0.4414], ["Sc", 0.4967, 0.6648, 0.7716], ["Sc", 0.8459, 0.3836, 0.3688], ["O", 0.6278, 0.6028, 0.6606], ["Sc", 0.4023, 0.1565, 0.1395], ["N", 0.9598, 0.1786, 0.0095], ["Sc", 0.5293, 0.9646, 0.532], ["Sc", 0.0938, 0.4235, 0.2609], ["O", 0.4771, 0.3662, 0.716], ["N", 0.3671, 0.685, 0.4375], ["N", 0.1754, 0.1509, 0.4917], ["O", 0.6745, 0.9244, 0.9038], ["O", 0.2373, 0.8692, 0.2064], ["O", 0.4746, 0.2386, 0.2909], ["N", 0.4358, 0.3991, 0.5056], ["Sc", 0.2596, 0.1318, 0.647], ["Sc", 0.3529, 0.5191, 0.3796], ["O", 0.0659, 0.8435, 0.721], ["O", 0.0398, 0.3557, 0.6803], ["Sc", 0.1401, 0.3494, 0.5273], ["Sc", 0.0018, 0.1313, 0.4259], ["B", 0.1907, 0.3965, 0.9943], ["Sc", 0.2229, 0.9804, 0.3574], ["Sc", 0.9746, 0.2722, 0.8384], ["Sc", 0.7334, 0.5267, 0.8828], ["O", 0.9231, 0.0391, 0.5687], ["B", 0.4271, 0.793, 0.4243], ["B", 0.8682, 0.7199, 0.3011], ["Sc", 0.7731, 0.135, 0.5527], ["Sc", 0.1495, 0.7052, 0.1849], ["N", 0.0694, 0.6011, 0.0561], ["O", 0.3309, 0.662, 0.0778], ["O", 0.5039, 0.5346, 0.2693], ["O", 0.0066, 0.4445, 0.4291], ["N", 0.604, 0.9979, 0.7132], ["B", 0.3924, 0.3657, 0.6222], ["O", 0.0079, 0.2426, 0.2633], ["O", 0.4726, 0.0034, 0.0898], ["O", 0.1189, 0.375, 0.8992], ["Sc", 0.5448, 0.1782, 0.7134], ["N", 0.8266, 0.8227, 0.6676], ["B", 0.3258, 0.5665, 0.0184], ["N", 0.6827, 0.2732, 0.6435], ["O", 0.085, 0.9947, 0.1321], ["B", 0.733, 0.0125, 0.3411], ["N", 0.7473, 0.3388, 0.2169], ["N", 0.2104, 0.8729, 0.9925], ["O", 0.338, 0.5996, 0.7324], ["Sc", 0.8301, 0.1831, 0.1504], ["Sc", 0.8872, 0.4262, 0.6215], ["B", 0.0881, 0.6101, 0.9422], ["B", 0.9244, 0.056, 0.9885], ["N", 0.2992, 0.4652, 0.9622], ["O", 0.8841, 0.2618, 0.4918], ["O", 0.5559, 0.7907, 0.1187], ["Sc", 0.6005, 0.438, 0.5837], ["O", 0.828, 0.1636, 0.7598], ["Sc", 0.9791, 0.8732, 0.5541], ["Sc", 0.273, 0.7047, 0.5887], ["O", 0.7673, 0.6672, 0.2521], ["O", 0.3754, 0.9087, 0.4263], ["Sc", 0.9426, 0.7159, 0.766], ["Sc", 0.7688, 0.6806, 0.5675], ["N", 0.5091, 0.298, 0.0624], ["O", 0.4274, 0.1256, 0.5719], ["Sc", 0.8875, 0.6353, 0.0895], ["B", 0.2087, 0.1606, 0.9043], ["O", 0.8512, 0.0029, 0.0766], ["O", 0.2653, 0.1239, 0.2581], ["O", 0.4097, 0.8212, 0.6523], ["O", 0.8385, 0.0837, 0.3129], ["O", 0.1435, 0.1407, 0.8094], ["Sc", 0.2034, 0.4745, 0.7478], ["O", 0.1261, 0.7721, 0.5047], ["B", 0.592, 0.2206, 0.0034], ["O", 0.5522, 0.7984, 0.417], ["Sc", 0.4733, 0.3941, 0.9035], ["O", 0.2361, 0.3669, 0.366], ["O", 0.8803, 0.7363, 0.4228], ["Sc", 0.0454, 0.6173, 0.4776], ["O", 0.1667, 0.5833, 0.3045], ["O", 0.914, 0.4742, 0.2075], ["O", 0.8482, 0.6653, 0.9157], ["Sc", 0.353, 0.2341, 0.4151], ["N", 0.5565, 0.5483, 0.8992], ["Sc", 0.1307, 0.943, 0.8443], ["O", 0.9498, 0.9877, 0.8892], ["N", 0.9616, 0.7538, 0.2185], ["B", 0.1783, 0.9169, 0.1038], ["N", 0.2661, 0.1664, 0.0032], ["Sc", 0.7964, 0.9691, 0.7711], ["O", 0.1007, 0.6165, 0.8297], ["O", 0.2972, 0.9724, 0.7513], ["O", 0.6712, 0.1451, 0.0612], ["O", 0.5837, 0.2253, 0.8807], ["O", 0.7735, 0.4881, 0.0552], ["Sc", 0.6491, 0.9516, 0.0871], ["B", 0.5801, 0.93, 0.8226], ["Sc", 0.5885, 0.7015, 0.2631], ["B", 0.7671, 0.2721, 0.7414], ["O", 0.0416, 0.9622, 0.3741], ["B", 0.8098, 0.4302, 0.1549], ["N", 0.9237, 0.6015, 0.626], ["N", 0.4696, 0.8636, 0.8512], ["Sc", 0.4001, 0.8483, 0.0338], ["O", 0.1656, 0.3613, 0.1077], ["O", 0.7507, 0.4781, 0.4862], ["Sc", 0.1174, 0.1785, 0.1314], ["Sc", 0.5632, 0.3703, 0.2183], ["B", 0.3877, 0.8892, 0.7517], ["O", 0.7255, 0.9219, 0.256], ["N", 0.2776, 0.3212, 0.6553], ["Sc", 0.9346, 0.9346, 0.2278], ["N", 0.8175, 0.3783, 0.7947], ["O", 0.1804, 0.5375, 0.5704]]}, "structure_after_r2scan": {"lattice_angstrom": [[10.979, 0.008, 0.051], [0.008, 11.368, 0.318], [0.051, 0.318, 11.107]], "sites_fractional": [["N", 0.6634, 0.0589, 0.4462], ["Sc", 0.4882, 0.6746, 0.7719], ["Sc", 0.841, 0.3975, 0.3714], ["O", 0.6371, 0.6006, 0.6939], ["Sc", 0.4035, 0.139, 0.1495], ["N", 0.9624, 0.1756, 0.0127], ["Sc", 0.5345, 0.9724, 0.5402], ["Sc", 0.0944, 0.435, 0.2437], ["O", 0.4719, 0.3655, 0.7192], ["N", 0.4192, 0.6796, 0.4197], ["N", 0.1651, 0.1683, 0.5057], ["O", 0.6832, 0.9256, 0.908], ["O", 0.2464, 0.8548, 0.2062], ["O", 0.4714, 0.2201, 0.2957], ["N", 0.4384, 0.3947, 0.5027], ["Sc", 0.2524, 0.1383, 0.6571], ["Sc", 0.3443, 0.5167, 0.3797], ["O", 0.062, 0.8463, 0.7199], ["O", 0.0371, 0.3804, 0.6828], ["Sc", 0.127, 0.3534, 0.5237], ["Sc", 0.0058, 0.1354, 0.4227], ["B", 0.1997, 0.3989, 0.9919], ["Sc", 0.2264, 0.9407, 0.3603], ["Sc", 0.9714, 0.2801, 0.8428], ["Sc", 0.711, 0.5315, 0.8802], ["O", 0.9171, 0.0382, 0.5809], ["B", 0.4699, 0.7916, 0.4375], ["B", 0.858, 0.7216, 0.2966], ["Sc", 0.7763, 0.1505, 0.5544], ["Sc", 0.1835, 0.692, 0.1341], ["N", 0.064, 0.5823, 0.0526], ["O", 0.3457, 0.6533, 0.0424], ["O", 0.4883, 0.5173, 0.2551], ["O", 0.0033, 0.4662, 0.4161], ["N", 0.6096, 0.0055, 0.7151], ["B", 0.3884, 0.3639, 0.6197], ["O", 0.0098, 0.2468, 0.2606], ["O", 0.4745, 0.9938, 0.0925], ["O", 0.1178, 0.3734, 0.9029], ["Sc", 0.5407, 0.1788, 0.7121], ["N", 0.8174, 0.8272, 0.6671], ["B", 0.3876, 0.5605, 0.9766], ["N", 0.6797, 0.2812, 0.6422], ["O", 0.0892, 0.9905, 0.1411], ["B", 0.7306, 0.0223, 0.3481], ["N", 0.7416, 0.3321, 0.2264], ["N", 0.1979, 0.8566, 0.0003], ["O", 0.3403, 0.6007, 0.7153], ["Sc", 0.8329, 0.1841, 0.1577], ["Sc", 0.8837, 0.4559, 0.6231], ["B", 0.0831, 0.5914, 0.9363], ["B", 0.9258, 0.0553, 0.9948], ["N", 0.3019, 0.466, 0.9451], ["O", 0.8978, 0.2721, 0.4909], ["O", 0.5588, 0.783, 0.1289], ["Sc", 0.5952, 0.4452, 0.5905], ["O", 0.8319, 0.1778, 0.7612], ["Sc", 0.9793, 0.8769, 0.5515], ["Sc", 0.2916, 0.7039, 0.5663], ["O", 0.7567, 0.6559, 0.2681], ["O", 0.4005, 0.8966, 0.4269], ["Sc", 0.938, 0.7138, 0.7602], ["Sc", 0.7522, 0.708, 0.5593], ["N", 0.5071, 0.2861, 0.0647], ["O", 0.4197, 0.1257, 0.5753], ["Sc", 0.8784, 0.6297, 0.0891], ["B", 0.2059, 0.1584, 0.909], ["O", 0.8538, 0.0005, 0.0866], ["O", 0.2602, 0.1067, 0.2713], ["O", 0.4008, 0.8237, 0.6602], ["O", 0.8436, 0.0838, 0.3186], ["O", 0.1362, 0.1403, 0.816], ["Sc", 0.2048, 0.4725, 0.7478], ["O", 0.1491, 0.7886, 0.4843], ["B", 0.589, 0.209, 0.0059], ["O", 0.5906, 0.8014, 0.4732], ["Sc", 0.4563, 0.3711, 0.9053], ["O", 0.2311, 0.3683, 0.3608], ["O", 0.8745, 0.7653, 0.4114], ["Sc", 0.0558, 0.6333, 0.4516], ["O", 0.181, 0.5897, 0.2852], ["O", 0.9045, 0.4701, 0.1957], ["O", 0.8367, 0.6537, 0.9085], ["Sc", 0.3409, 0.2277, 0.4157], ["N", 0.5101, 0.5514, 0.9211], ["Sc", 0.1252, 0.9394, 0.8469], ["O", 0.9489, 0.9899, 0.895], ["N", 0.9498, 0.7495, 0.206], ["B", 0.1754, 0.9095, 0.1097], ["N", 0.2716, 0.1611, 0.0042], ["Sc", 0.8071, 0.9762, 0.7647], ["O", 0.0949, 0.6095, 0.8223], ["O", 0.2953, 0.9744, 0.7612], ["O", 0.6747, 0.1403, 0.0655], ["O", 0.5691, 0.2077, 0.8831], ["O", 0.7426, 0.4895, 0.0599], ["Sc", 0.6548, 0.9488, 0.0944], ["B", 0.5872, 0.9327, 0.8268], ["Sc", 0.5701, 0.6719, 0.2696], ["B", 0.7637, 0.2831, 0.7416], ["O", 0.0436, 0.9661, 0.3827], ["B", 0.7933, 0.4265, 0.1545], ["N", 0.9312, 0.6249, 0.6068], ["N", 0.4747, 0.864, 0.8538], ["Sc", 0.4068, 0.8393, 0.0369], ["O", 0.1809, 0.3558, 0.1087], ["O", 0.7444, 0.4896, 0.4898], ["Sc", 0.122, 0.1767, 0.138], ["Sc", 0.554, 0.357, 0.2202], ["B", 0.3859, 0.8915, 0.7582], ["O", 0.7163, 0.9329, 0.2696], ["N", 0.2702, 0.3246, 0.656], ["Sc", 0.9318, 0.9258, 0.2408], ["N", 0.8046, 0.3891, 0.7983], ["O", 0.1978, 0.5488, 0.5377]]}, "run_times": ["r²SCAN and HSE06 on the channel's crystal in our DFT code (4 atoms): 11 s on 16 vCPUs (Intel Xeon).", "melt, quench and vibrations of the glass with PET-MAD, 6 runs (115 atoms): 2,608 to 4,365 s each on 4 vCPUs (AMD EPYC).", "r²SCAN relaxation of the glass in our DFT code, 6 runs (115 atoms): 144 to 782 s each on 16 vCPUs (AMD EPYC, Intel Xeon).", "levels of the glass in our DFT code, once with HSE06 and twice with dielectric-dependent PBE0, 6 runs (115 atoms): 249 to 501 s each on 16 vCPUs (AMD EPYC, Intel Xeon).", "melt and quench of the insulator on the channel with PET-MAD, 10 runs (298 atoms): 774 to 1,953 s each on 16 vCPUs (AMD EPYC, Intel Xeon).", "r²SCAN relaxation of the stack in our DFT code, 10 runs (388 atoms): 407 to 899 s each on 16 vCPUs (AMD EPYC, Intel Xeon)."]}